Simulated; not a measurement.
{"formula": "Ga2Se3", "space_group": "Cc", "property": "point defect", "of": {"defect": "interstitial H"}, "method": {"name": "r²SCAN supercell at one k-point, searched from several starting structures in PBEsol, corrected for its size, and set against HSE06's band edges", "program": "VASP 6.6.1, with our DFT code for the band edges and the permittivity, and pydefect 0.10.1 for the correction", "known_error": "Hydrogen's levels were 0.07 eV from measured ones on average in eight semiconductors; formation energies were 0.5 eV off for Schottky and Frenkel pairs, nearly all in halides, and a like calculation of neutral oxygen vacancies was 0.8 eV off."}, "notes": ["Charges from +1 to −1 were calculated, in a supercell of 50 atoms whose images lie 10.9 Å apart. There, at one mean-value k-point, away from Γ, VASP relaxed twelve defect structures with PBEsol, and then, with r²SCAN, the best at each charge that the defect held. A relaxation stops, often at its first step in the second functional, once it is predicted to gain under 4 meV more in the first or 8 meV in the second, and that gain is counted. One that runs out of steps may have up to 50 meV left. The size correction (after Kumagai and Oba) uses a static permittivity of 9.5 to 12.0 by axis.", "H₂ is taken as no richer than at 1000 K and 1 bar, and all else is at 0 K.", "Only its likeliest places were calculated, so a lower one may have been missed. Only the nearest neighbours are listed, so longer bonds may be left out.", "The remaining notes are on the crystal's structure and ground state.", "The gap in r²SCAN is typically 20 to 30% too narrow, by our tests."], "caution": "Some of these results are doubtful; see the notes after them.", "values": {"host_band_gap_eV": 2.11, "stable_charges": [1, -1], "transition_levels": [{"charges": "+1/-1", "above_valence_band_eV": 1.5, "below_conduction_band_eV": 0.6}], "formation_energy_with_fermi_level_at_valence_band_top_eV": {"+1": 0.17, "-1": 3.18}, "formation_energy_with_fermi_level_in_mid_gap_eV": 1.23, "growth_for_these_energies": {"favours_the_defect": "most", "chemical_potentials_from_elements_at_0_K_eV": {"H": -0.71}, "in_equilibrium_with": ["H₂ gas at 1000 K and 1 bar"]}}, "structure": {"cell": {"a": 6.727, "b": 11.829, "c": 6.696, "beta": 108.6}, "sites": [["Ga", "4a", 0, 0.085, 0], ["Ga", "4a", 0.032, 0.2514, 0.5036], ["Se", "4a", 0.1342, 0.4146, 0.3631], ["Se", "4a", 0.145, 0.2565, 0.8898], ["Se", "4a", 0.1617, 0.0782, 0.3849]], "relaxed_in": "r²SCAN", "starting_structure": "a measured one from the Crystallography Open Database"}, "ground_state": {"method": "r²SCAN", "program": "our DFT code", "energy_above_hull_meV_per_atom": 0, "magnetic_order": "none"}, "notes_on_the_results": {"notes": ["Aligned by the mean electrostatic potential, HSE06's valence-band top lies 0.29 eV below r²SCAN's, and its conduction-band bottom 0.22 eV above r²SCAN's, whose gap is 1.60 eV with the supercell's settings. Unless it is said below, a deep level stays put while those edges move, so its depth changes by that edge's shift.", "The level (+1/−1) takes more than one electron at once (negative U), and there the charge 0 lies 0.46 eV higher with its electron self-trapped (and its self-interaction taken out).", "At a charge of +1, it has 1 Se at 1.51 Å. At a charge of −1, it has 1 Ga at 1.59 Å, and one Ga atom has moved 0.9 Å towards it.", "These further numbers aren't settled. The distortion that traps the electron costs 0.68 eV, so that its light would peak at 1.28 eV.", "With the Fermi level at the valence-band top, the formation energy is 2.13 eV at a charge of 0. By these runs that charge is never stable.", "The remaining notes are on the crystal's structure and ground state.", "Only estimates put some other structures of this formula higher, so one may still be lower. They rest partly on a stored DFT result in VASP's r²SCAN, shifted by a fit to the scale of our DFT code's r²SCAN, and partly on a structure that a learned potential relaxed, and DFT didn't."]}, "run_times": {"this_property": ["Our DFT code, r²SCAN single point (10 atoms, 36 k-points): 5 s on 4 vCPUs (AMD EPYC 9R05).", "Our DFT code, HSE06 single point with band energies (10 atoms, 36 k-points, bands at 1 k-point): 69 s on 16 vCPUs (AMD EPYC).", "Our DFT code, r²SCAN single point with band energies (10 atoms, 80 k-points, bands at 4 k-points): 47 s on 4 vCPUs (Intel Xeon).", "Our DFT code, r²SCAN DFPT Γ-point phonons, permittivity and Born charges with their ground state (10 atoms, 4×4×4 k-mesh, 6×6×6 k-mesh for the density and further k-points of its own for the field's response): 2.1 min on 16 vCPUs (AMD EPYC).", "pydefect, finite-size charge corrections, 16 runs: 1 to 4 s each on 4 vCPUs (AMD EPYC), summing to 38 s.", "Its runs, timed or not, include those on the perfect crystal, and any on an element, but not those behind its hull of competing phases."]}}